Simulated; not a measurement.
{"formula": "Ba2YCu4O8", "space_group": "Cmmm", "property": "relaxed structure and ground state", "method": {"name": "r²SCAN+rVV10", "program": "dft", "in_general": "The crystal is relaxed with density functional theory in a plane-wave PAW code, using r²SCAN+rVV10, with spin. That is r²SCAN, a meta-GGA functional, with the nonlocal rVV10 term for dispersion forces. DFT starts from a learned potential's guess (PET-MAD or PET-OMat) where that lies near the starting structure, and from the starting structure too where the guess goes far. A few collinear magnetic orders are tried wherever a moment survives, and the relaxation keeps the starting symmetry unless such an order lowers it. All this is at 0 K, for perfectly ordered crystals, without zero-point energy, spin–orbit coupling or a Hubbard U.", "caveats": ["The ground state's runs didn't search the filling of the open d or f shell, so a state of lower energy, perhaps with a gap, may have been missed."]}, "values": {"volume_Å3_per_atom": 13.25, "density_g_per_cm3": 6.23, "formation_energy_eV_per_atom": -1.952, "cohesive_energy_eV_per_atom": 5.16, "band_gap_eV": 0.0, "magnetic_order": "antiferromagnetic", "net_spin_moment_μB_per_formula_unit": 0.0, "largest_atomic_spin_moment_μB": 0.47}, "structure": {"cell": {"a": 3.849, "b": 26.899, "c": 3.84}, "sites": [["Ba", "4i", 0, 0.1353, 0], ["Y", "2a", 0, 0, 0], ["Cu", "4j", 0, 0.2873, 0.5], ["Cu", "4j", 0, 0.4386, 0.5], ["O", "4i", 0, 0.447, 0], ["O", "4j", 0, 0.0528, 0.5], ["O", "4j", 0, 0.2178, 0.5], ["O", "4j", 0, 0.3548, 0.5]], "relaxed_in": "r²SCAN+rVV10", "starting_structure": "a measured one from the Crystallography Open Database", "before_relaxation": {"space_group": "Cmmm", "cell": {"a": 3.871, "b": 27.231, "c": 3.84}, "sites": [["Ba", "4i", 0, 0.135, 0], ["Y", "2a", 0, 0, 0], ["Cu", "4j", 0, 0.287, 0.5], ["Cu", "4j", 0, 0.4386, 0.5], ["O", "4i", 0, 0.4475, 0], ["O", "4j", 0, 0.0521, 0.5], ["O", "4j", 0, 0.2182, 0.5], ["O", "4j", 0, 0.3544, 0.5]]}}, "measured": ["Measured at 295 K: a = 3.871 Å, b = 27.231 Å and c = 3.840 Å (Lightfoot et al., Acta Crystallographica C, 1991; COD 1000031). The relaxed volume is 1.8% smaller. In the measured cell, the relaxed fractional coordinates put every atom within 0.02 Å of its measured place."], "notes_on_the_results": {"notes": ["Relaxed Ba₂YCu₄O₈: space group Cmmm, 15 atoms in the primitive cell, 13.25 Å³ per atom, 6.23 g/cm³", "Neighbours: Ba has 10 O (4 at 2.73, 4 at 2.93 and 2 at 2.94 Å). Y has 8 O at 2.39 Å [YO₈ cube]. Cu1 has 4 O (1 at 1.82, 1 at 1.87 and 2 at 1.93 Å) [CuO₄ square, angles 86 to 94°]. Cu2 has 5 O (2 at 1.93, 2 at 1.94 and 1 at 2.25 Å) [CuO₅ square pyramid]. O1 and O2 have 2 Cu at 1.93 to 1.94 Å (166 to 167° apart), 2 Y at 2.39 Å and 2 Ba at 2.93 to 2.94 Å. O3 has 3 Cu (1 at 1.87 and 2 at 1.93 Å) and 2 Ba at 2.93 Å. O4 has 2 Cu at 1.82 and 2.25 Å (180° apart) and 4 Ba at 2.73 Å. The shortest Cu–Cu distance is 2.78 Å, Y–Cu 3.18 Å, Ba–Cu 3.37 Å, Ba–Y 3.64 Å, Ba–Ba 3.84 Å and Y–Y 3.84 Å.", "Formation energy: −1.952 eV per atom, from bcc Ba (space group Im-3m), hcp Y (space group P6_3/mmc, ferromagnetic in r²SCAN+rVV10, unlike the real metal; the moments lower it by about 40 meV per atom), fcc Cu (space group Fm-3m) and O₂ molecules.", "Magnetism: antiferromagnetic, with no net moment. Spins are parallel out to 3.30 Å, and opposed in all of the Cu2–Cu2 pairs at 3.84 Å and in all at 5.07 Å. The spins form alternating (111) layers, 2.7 Å apart. The pairs that O bridges at over 140° are Cu–O–Cu at 3.84 Å (166 to 167°), all opposed. The moments within atomic spheres, whose radii are about 0.4 of each atom's shortest bond and so grow with it, are Cu2 ±0.47 μB.", "This is the lowest state found from ten collinear starts. On the structure relaxed from parallel spins, rougher runs with fewer k-points give the states these energies in meV per magnetic atom, by the share of Cu2–Cu2 pairs that are opposed: this order (none at 3.30 Å, all at 3.83 Å and all at 3.85 Å), −36; parallel (0.2 μB on Cu), 0; all at 3.30 Å, none at 3.83 Å and none at 3.85 Å (0.2 μB on Cu), +0.5; no moments, +3.7. With each relaxed and with the full k-points, this state lies 38 meV per magnetic atom below parallel spins. The atoms that count as magnetic here are half of the Cu.", "Band gap (r²SCAN+rVV10): none, so it is a metal. The density of states at the Fermi level, averaged over about 0.1 eV, is 0.15 per eV per atom."]}, "run_times": {"this_calculation": ["r²SCAN+rVV10 single point, 2 runs (15 atoms): 10 s (112 k-points, light settings) and 31 s (42 k-points, spin-polarised) on 4 vCPUs (AMD EPYC).", "r²SCAN+rVV10 single point, 19 runs (spin-polarised): from 6 s (15 atoms, 112 k-points, light settings) to 94 s (30 atoms, 242 k-points) on 16 vCPUs, summing to 7.8 min.", "r²SCAN+rVV10 relaxation, 3 runs (spin-polarised): from 15 s (15 atoms, 196 k-points, 6 steps) to 77 s (30 atoms, 242 k-points, 4 steps) on 16 vCPUs, summing to 2.0 min.", "r²SCAN+rVV10 single point with band energies (30 atoms, 242 k-points, bands at 164 k-points, spin-polarised): 2.4 min on 16 vCPUs (Intel Xeon).", "Together these used 3.3 vCPU-hours."]}}